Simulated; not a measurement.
{"formula": "Ti2V2Ga", "space_group": "C2/m", "property": "Bader charges", "method": {"name": "r²SCAN, with Bader's analysis of the density", "program": "our DFT code", "known_error": "In our tests on over 100 crystals, our DFT code's and VASP's mean charges of an element differed by 0.01 e in the median, and by about 0.3 e at most, in perchlorates, where our DFT code's match a calculation with all the electrons."}, "notes": ["A Bader charge is not an oxidation state: in a salt it's usually smaller, and in an alloy it also counts how the atoms share the space.", "Our own script averages the atoms' charges, and gives any maximum of the density on a bond between two like atoms of a non-metal or metalloid to those atoms.", "Electrons between the atoms, as in an electride, count as an atom's unless the density has a maximum there.", "The remaining notes are on the crystal's structure and ground state.", "r²SCAN can give a metal moments that are too large, or that the real one lacks, and can choose the wrong order."], "structure": {"cell": {"a": 13.072, "b": 4.194, "c": 2.807, "beta": 93.21}, "sites": [["Ti", "4i", 0.3926, 0, 0.5399], ["V", "4i", 0.2062, 0, 0.8479], ["Ga", "2a", 0, 0, 0]], "relaxed_in": "r²SCAN", "starting_structure": "a calculated one from the Alexandria database"}, "values": {"mean_charges_e": {"Ti": 0.84, "V": -0.23, "Ga": -1.2}, "mean_basin_volumes_Å3": {"Ti": 12.5, "V": 15.5, "Ga": 20.9}}, "ground_state": {"method": "r²SCAN", "program": "our DFT code", "energy_above_hull_meV_per_atom": 89, "magnetic_order": "antiferromagnetic"}, "run_times": {"this_property": ["Our DFT code, r²SCAN single point with Bader charges (10 atoms, 576 k-points, spin-polarised): 88 s on 16 vCPUs (Intel Xeon)."]}}